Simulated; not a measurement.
{"formula": "K5PuO6", "space_group": "C2/m", "property": "magnetic ground state among collinear orders", "method": {"name": "r²SCAN", "program": "dft", "known_error": "On compounds of Ce, Yb and the actinides in our tests, it told rightly whether a magnet has a net moment or is an antiferromagnet in 29 of 41, and gave moments to 30 of 43 that have no magnetic order."}, "notes": ["The moments are spins alone, and a site's is that within a sphere whose radius is about 0.4 of its atom's shortest bond.", "A label such as O1 counts that element's sites, in the structure's order.", "The values with spin–orbit coupling rest on a further run, with no atom moved and the spins started along c. All the others leave it out. A small change in an actinide's spin doesn't show that the coupling matters little.", "A partly filled 5f shell has several states in r²SCAN, and a calculation can end in one that is up to 0.1 eV per atom above the lowest, with another gap and another ranking of the magnetic orders.", "The moments on plutonium are the spins alone, without the orbital moment, which opposes the spin and is usually as large or larger. The real moments on plutonium, and their order, may be quite different, or they may vanish.", "r²SCAN puts the filled 5f levels of plutonium too high and the empty ones too low, so the real gap may be much wider than r²SCAN's, as it was by 1.5 to 2 eV in our tests of three dioxides.", "With spin–orbit coupling a gap in r²SCAN is usually too narrow, so it needn't be nearer the real one than the gap without."], "caution": "Some of these results are doubtful; see the notes after them.", "structure": {"cell": {"a": 6.493, "b": 11.094, "c": 6.332, "beta": 110.58}, "sites": [["K", "2a", 0, 0, 0], ["K", "4g", 0, 0.3298, 0], ["K", "4h", 0, 0.1659, 0.5], ["Pu", "2d", 0, 0.5, 0.5], ["O", "4i", 0.3138, 0, 0.6942], ["O", "8j", 0.1946, 0.3711, 0.7008]], "relaxed_in": "r²SCAN", "starting_structure": "a calculated one from the Alexandria database"}, "values": {"magnetic_order": "ferromagnetic", "kind_of_order_is_decided_in_this_method": false, "net_moment_μB_per_formula_unit": 1.0, "magnetisation_T": 0.055, "site_moments_μB": {"Pu": 1.2, "O1": -0.07, "O2": -0.07}, "with_spin_orbit": {"sizes_of_spin_moments_μB": {"Pu": 1.11}, "net_spin_moment_μB_per_formula_unit": 0.97}, "without_it_on_the_same_k_points": {"sizes_of_spin_moments_μB": {"Pu": 1.2}, "net_spin_moment_μB_per_formula_unit": 1.0}}, "ground_state": {"method": "r²SCAN", "program": "dft", "energy_above_hull_meV_per_atom": 0}, "notes_on_the_results": {"notes": ["The lowest orders that were compared lie within 1 meV per magnetic atom of each other, so in this method the crystal would order only below about 10 K, if at all, unless other pairs of spins couple more strongly.", "The magnetic order is undecided, since the lowest states are too close to rank with confidence. One of them has opposed spins and no net moment, and the values are for another.", "This is the lowest state found from seven collinear starts. With the full k-points, and relaxed only where that promised a gain, the best other state, in which the share of Pu–Pu pairs that are opposed is none at 6.33 Å and half at 6.43 Å, lies within 0.1 meV per Pu of it."]}}